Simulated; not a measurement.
{"formula": "Ba2ZrTiO6", "space_group": "Fm-3m", "property": "point defect", "of": {"defect": "O vacancy"}, "method": {"name": "DD-RSH-CAM supercell at one k-point, with the atoms held where r²SCAN left them after a search in PBEsol, and corrected for its size", "program": "VASP 6.6.1, with our DFT code for the band gap and the permittivities, and pydefect 0.10.1 for the correction", "known_error": "Seven anion vacancies' levels were 0.2 eV from measured ones on average."}, "notes": ["Charges from +2 to 0 were calculated, in a supercell of 60 atoms whose images lie 10.0 Å apart. There, at one mean-value k-point, away from Γ, VASP relaxed six defect structures with PBEsol, and then, with r²SCAN, the best at each charge that the defect held. A relaxation stops, often at its first step in the second functional, once it is predicted to gain under 4 meV more in the first or 8 meV in the second, and that gain is counted. One that runs out of steps may have up to 50 meV left. The size correction (after Kumagai and Oba) uses a static permittivity of 130.", "VASP then ran DD-RSH-CAM on three of the defect's structures and on the perfect cell, with the atoms held. Those are the states that were stable in r²SCAN or might become so, and the hybrid hasn't tested any other charge. The valence-band top is the perfect cell's highest level, moved by r²SCAN's step from its k-point to the true top, and the gap of 4.9 eV is DD-RSH-CAM's by our DFT code. DD-RSH-CAM's share of exact exchange falls from 100% at short range to 20% at long range, which is the inverse of the crystal's electronic permittivity, and is half way between at 0.3 Å. Where a band edge is made of d levels whose shell isn't full, DD-RSH-CAM's gap can be far too wide: by 1 to 3 eV in the monoxides from MnO to NiO (Liu et al., 2020, J. Phys.: Condens. Matter 32, 015502). In our tests it is 0.7 eV too wide in TiO₂, whose shell is empty, and in LiCoO₂, whose cobalt has no moment, it is 6.5 eV where HSE06 gives 4.2.", "The remaining notes are on the crystal's structure and ground state.", "The gap in r²SCAN is typically 20 to 30% too narrow, by our tests."], "caution": "Some of these results are doubtful; see the notes after them.", "structure": {"cell": {"a": 8.191}, "sites": [["Ba", "8c", 0.25, 0.25, 0.25], ["Zr", "4a", 0, 0, 0], ["Ti", "4b", 0.5, 0.5, 0.5], ["O", "24e", 0.2573, 0, 0]], "relaxed_in": "r²SCAN", "starting_structure": "a calculated one from the Open Quantum Materials Database"}, "values": {"host_band_gap_eV": 4.88, "stable_charges": [2, 1, 0], "further_charges_may_be_stable": true, "transition_levels": [{"charges": "+2/+1", "above_valence_band_eV": 4.17, "below_conduction_band_eV": 0.71}, {"charges": "+1/0", "above_valence_band_eV": 4.45, "below_conduction_band_eV": 0.44}]}, "ground_state": {"method": "r²SCAN", "program": "our DFT code", "energy_above_hull_meV_per_atom": 1, "magnetic_order": "none"}, "notes_on_the_results": {"notes": ["As the Fermi level rises through the gap, the defect's charge goes from +2 to +1, then 0. (+2/+1) lies 4.17 eV above the valence-band top and 0.71 eV below the conduction-band bottom. (+1/0) lies 4.45 eV above the valence-band top and 0.44 eV below the conduction-band bottom. No negative state was found to be stable in the gap.", "Counting from the valence-band top, the study from r²SCAN's energies, in HSE06's gap of 3.9 eV, has (+2/+1) at 3.67 eV; (+1/0) unsettled at 3.68 eV. That puts (+2/+1) 0.19 eV below HSE06's conduction-band bottom. That study's energy at a charge of +1 isn't plain r²SCAN's, whose self-interaction tends to spread a carrier. The trapped electron's energy is taken from its orbital, as calculated in the same structure without that carrier.", "At a charge of +2, its nearest Ti (at first 1.99 Å away) moves about 0.2 Å outwards, and its nearest Zr (at first 2.11 Å away) moves about 0.2 Å outwards. At a charge of +1, with one unpaired electron and 74% of the atoms' spin on one Ti, its nearest Ti (at first 1.99 Å away) moves about 0.15 Å outwards, and its nearest Zr (at first 2.11 Å away) moves about 0.15 Å outwards. At a charge of 0, its nearest Ti (at first 1.99 Å away) moves about 0.05 Å outwards, and its nearest Zr (at first 2.11 Å away) moves about 0.1 Å outwards.", "At a charge of +1, DD-RSH-CAM leaves a force of 1.4 eV/Å, net of any in the perfect cell, on an atom, so that state might gain up to some tenths of an eV by relaxing.", "No run was made at a negative charge, since the search stops where PBEsol shows no level of the defect's own for more electrons, so such a state isn't ruled out."]}, "run_times": {"this_property": ["Our DFT code, r²SCAN DFPT permittivity and Born charges with their ground state (10 atoms, 5×5×5 k-mesh, further k-points of its own for the field's response): 17 s on 4 vCPUs (AMD EPYC).", "Our DFT code, RPA@r²SCAN dielectric matrix at one q-point with its ground state (10 atoms, 4 k-points, 1,233 empty bands, 150 eV screening cutoff): 8 s on 16 vCPUs (AMD EPYC).", "Our DFT code, DD-RSH-CAM single point (10 atoms, 4×4×4 k-mesh): 14 s on 16 vCPUs (AMD EPYC).", "Our DFT code, r²SCAN single point (10 atoms, 4×4×4 k-mesh): 6 s on 4 vCPUs (AMD EPYC).", "Our DFT code, HSE06 single point (10 atoms, 4×4×4 k-mesh): 10 s on 16 vCPUs (AMD EPYC).", "Our DFT code, r²SCAN single point with band energies (10 atoms, 5×5×5 k-mesh, bands at 4 k-points): 5 s on 4 vCPUs (AMD EPYC).", "Our DFT code, r²SCAN DFPT Γ-point phonons, permittivity and Born charges with their ground state (10 atoms, 5×5×5 k-mesh, further k-points of its own for the field's response): 14 s on 16 vCPUs (AMD EPYC).", "pydefect, finite-size charge corrections, 9 runs: 2 to 4 s each on 4 vCPUs, summing to 23 s.", "Its runs, timed or not, include those on the perfect crystal, and the semilocal search for the defect's structures."]}}